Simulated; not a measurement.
{"formula": "Fe3B7O13Cl", "space_group": "R3c", "property": "electric field gradients and quadrupole couplings", "method": {"name": "r²SCAN+U (U = 2.5 eV on Fe)", "program": "dft", "known_error": "In our tests on 74 crystals, none a known magnet or with a U, 83 quadrupole couplings lay typically 10% from the measured ones, but small ones can be far off, and in four salts with nearly degenerate d orbitals Fe's Mössbauer splittings were mostly 1.6 to 3 times too large."}, "notes": ["The gradients are for atoms at rest. Vzz is the tensor's principal value of largest size. A coupling is the size of eQVzz/h, for the isotope's tabulated quadrupole moment Q (Stone, IAEA, INDC(NDS)-0833, 2021). A site's number counts its element's sites in the structure's order.", "The gradients are those of the magnetic state, whose order, uneven filling of the orbitals or slight distortion can give a site a gradient or an asymmetry that the structure's symmetry forbids. Where it makes a site's atoms differ, the largest is given. An NQR line leaves out the hyperfine field of that order, which would split it.", "The remaining notes are on the crystal's structure and ground state.", "In our tests on oxides, the gap in r²SCAN with a U missed measured ones by 0.5 eV on average, and was about as often too wide as too narrow.", "r²SCAN+U can choose the wrong magnetic order, or give one to a crystal that really has none."], "caution": "Some of these results are doubtful; see the notes after them.", "structure": {"cell": {"a": 8.639, "c": 21.053}, "sites": [["Fe", "18b", 0.0381, 0.5184, 0], ["B", "6a", 0, 0, 0.1094], ["B", "18b", 0.0051, 0.501, 0.2558], ["B", "18b", 0.0997, 0.2023, 0.4773], ["O", "6a", 0, 0, 0.493], ["O", "18b", 0.0009, 0.1591, 0.612], ["O", "18b", 0.0231, 0.2246, 0.9185], ["O", "18b", 0.0303, 0.4443, 0.6943], ["O", "18b", 0.0752, 0.3786, 0.1354], ["Cl", "6a", 0, 0, 0.2738]], "relaxed_in": "r²SCAN+U (U = 2.5 eV on Fe)", "starting_structure": "a measured one from the Crystallography Open Database"}, "values": {"sites": {"Fe": {"Vzz_1e21_V_per_m2": 16.7, "asymmetry": 0.62}, "B1": {"Vzz_1e21_V_per_m2": 2.66, "asymmetry": 0.0, "isotope": "11B", "quadrupole_coupling_size_MHz": 2.61, "highest_NQR_line_MHz": 1.31}, "B2": {"Vzz_1e21_V_per_m2": 0.51, "asymmetry": 0.71, "isotope": "11B", "quadrupole_coupling_size_MHz": 0.502, "highest_NQR_line_MHz": 0.271}, "B3": {"Vzz_1e21_V_per_m2": 0.65, "asymmetry": 0.42, "isotope": "11B", "quadrupole_coupling_size_MHz": 0.636, "highest_NQR_line_MHz": 0.327}, "O1": {"Vzz_1e21_V_per_m2": -10.6, "asymmetry": 0.0, "isotope": "17O", "quadrupole_coupling_size_MHz": 6.56, "highest_NQR_line_MHz": 1.97}, "O2": {"Vzz_1e21_V_per_m2": -8.03, "asymmetry": 0.81, "isotope": "17O", "quadrupole_coupling_size_MHz": 4.97, "highest_NQR_line_MHz": 1.36}, "O3": {"Vzz_1e21_V_per_m2": -9.31, "asymmetry": 0.51, "isotope": "17O", "quadrupole_coupling_size_MHz": 5.76, "highest_NQR_line_MHz": 1.65}, "O4": {"Vzz_1e21_V_per_m2": -9.79, "asymmetry": 0.76, "isotope": "17O", "quadrupole_coupling_size_MHz": 6.06, "highest_NQR_line_MHz": 1.67}, "O5": {"Vzz_1e21_V_per_m2": -9.87, "asymmetry": 0.65, "isotope": "17O", "quadrupole_coupling_size_MHz": 6.11, "highest_NQR_line_MHz": 1.71}, "Cl": {"Vzz_1e21_V_per_m2": -1.4, "asymmetry": 0.0, "Vzz_axis": "along c", "isotope": "35Cl", "quadrupole_coupling_size_MHz": 2.76, "highest_NQR_line_MHz": 1.38}}}, "ground_state": {"method": "r²SCAN+U", "program": "dft", "energy_above_hull_meV_per_atom": 0, "magnetic_order": "antiferromagnetic"}, "notes_on_the_results": {"notes": ["By Löwdin's projections, Cl's p orbital along the axis of Vzz holds 1.90 electrons, and the two across it 1.87 each on average. These counts move charge from anions to cations, so they compare only between sites with like neighbours, and to about 0.03 electron. In our tests an imbalance of under 0.2 electron followed the gradient poorly.", "Where the asymmetry is near 1, Vzz's sign and axis say little.", "The remaining notes are on the crystal's structure and ground state.", "The electrons with a U may settle in several states, and this is the lowest that a search found in this cell."]}, "run_times": {"this_property": ["r²SCAN+U single point with electric field gradients (48 atoms, 108 k-points, spin-polarised): 76 s on 16 vCPUs (AMD EPYC).", "r²SCAN+U single point (48 atoms, 108 k-points, spin-polarised): 89 s on 16 vCPUs (AMD EPYC).", "Together these used 44 vCPU-minutes."]}}